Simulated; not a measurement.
{"formula": "Ca4N2Te", "space_group": "Cmcm", "property": "band gap", "method": {"name": "HSE06, without phonons or spin–orbit coupling, but for the values that name the coupling", "program": "dft", "known_error": "In our tests on 150 semiconductors to which it gave 1 to 4 eV, HSE06 missed the measured gap by 0.3 eV on average, and was up to about 1 eV too narrow in ionic ones."}, "notes": ["The change that spin–orbit coupling makes to the gap is from HSE06 made self-consistent with it.", "Coordinates of k are in the reciprocal axes of the conventional cell."], "structure": {"cell": {"a": 3.84, "b": 12.385, "c": 12.521}, "sites": [["Ca", "4a", 0, 0, 0], ["Ca", "4c", 0, 0.4212, 0.25], ["Ca", "8f", 0, 0.2596, 0.5946], ["N", "8f", 0, 0.3607, 0.0674], ["Te", "4c", 0, 0.1109, 0.25]], "relaxed_in": "r²SCAN", "starting_structure": "a calculated one from the Alexandria database"}, "values": {"band_gap_eV": 1.56, "gap_type": "indirect", "valence_top_at": "zone-boundary point k = (0, 1, 0)", "conduction_bottom_at": "Γ", "least_direct_gap_eV": 1.62, "least_direct_gap_at": "Γ", "band_gap_with_spin_orbit_eV": 1.53, "least_direct_gap_with_spin_orbit_eV": 1.6}, "ground_state": {"method": "r²SCAN", "program": "dft", "energy_above_hull_meV_per_atom": 103, "band_gap_eV": 1.08, "band_gap_with_spin_orbit_eV": 1.07, "magnetic_order": "none"}, "run_times": {"this_property": ["HSE06 single point with band energies (14 atoms, 96 k-points, bands at 1 k-point): 38 s on 16 vCPUs (AMD EPYC).", "HSE06 single point (14 atoms, 12 k-points): 11 s on 16 vCPUs (AMD EPYC).", "HSE06+SOC single point (14 atoms, 12 k-points): 51 s on 16 vCPUs (AMD EPYC).", "Together these used 27 vCPU-minutes."]}}